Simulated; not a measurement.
{"formula": "MgZn3Al2", "space_group": "C2/c", "property": "electric field gradients and quadrupole couplings", "method": {"name": "r²SCAN", "program": "dft", "known_error": "In our tests on 74 crystals, 83 quadrupole couplings of various elements lay typically 10% from the measured ones, and within 25% four times in five, though small ones can be far off."}, "notes": ["The gradients are for atoms at rest. Vzz is the tensor's principal value of largest size. A coupling is the size of eQVzz/h, for the isotope's tabulated quadrupole moment Q (Stone, IAEA, INDC(NDS)-0833, 2021). A site's number counts its element's sites in the structure's order."], "caution": "Some of these results are doubtful; see the notes after them.", "values": {"sites": {"Mg": {"Vzz_1e21_V_per_m2": -0.12, "asymmetry": 0.45, "isotope": "25Mg", "quadrupole_coupling_size_MHz": 0.588, "highest_NQR_line_MHz": 0.17}, "Zn1": {"Vzz_1e21_V_per_m2": 0.71, "asymmetry": 0.97, "isotope": "67Zn", "quadrupole_coupling_size_MHz": 2.09, "highest_NQR_line_MHz": 0.556}, "Zn2": {"Vzz_1e21_V_per_m2": -1.01, "asymmetry": 0.42, "isotope": "67Zn", "quadrupole_coupling_size_MHz": 2.98, "highest_NQR_line_MHz": 0.865}, "Al1": {"Vzz_1e21_V_per_m2": -1.14, "asymmetry": 0.87, "Vzz_axis": "at 73° to its shortest bond (to Zn)", "isotope": "27Al", "quadrupole_coupling_size_MHz": 4.04, "highest_NQR_line_MHz": 1.09}, "Al2": {"Vzz_1e21_V_per_m2": 0.48, "asymmetry": 0.21, "Vzz_axis": "at 31° to its shortest bond (to Zn)", "isotope": "27Al", "quadrupole_coupling_size_MHz": 1.72, "highest_NQR_line_MHz": 0.51}}}, "structure": {"cell": {"a": 4.903, "b": 8.572, "c": 9.326, "beta": 100.05}, "sites": [["Mg", "4e", 0, 0.5723, 0.25], ["Zn", "4e", 0, 0.9081, 0.25], ["Zn", "8f", 0.2373, 0.0857, 0.4972], ["Al", "4c", 0.25, 0.25, 0], ["Al", "4e", 0, 0.2432, 0.25]], "relaxed_in": "r²SCAN", "starting_structure": "a calculated one from the Alexandria database"}, "ground_state": {"method": "r²SCAN", "program": "dft", "energy_above_hull_meV_per_atom": 117, "magnetic_order": "none"}, "notes_on_the_results": {"notes": ["At Al2, a coarser mesh of k-points changes the gradient by 6%.", "By Löwdin's projections, Al1's p orbital along the axis of Vzz holds 0.98 electrons, and the two across it 1.03 each on average; Al2's p orbital along the axis of Vzz holds 1.04 electrons, and the two across it 1.03 each on average. These counts move charge from anions to cations, so they compare only between sites with like neighbours, and to about 0.03 electron. In our tests an imbalance of under 0.2 electron followed the gradient poorly.", "At Mg, Zn1 and Zn2, a coarser mesh of k-points may change the gradient by up to a quarter, or by 0.04 × 10²¹ V/m² where it is small.", "Where the asymmetry is near 1, Vzz's sign and axis say little."]}, "run_times": {"this_property": ["r²SCAN single point with electric field gradients, 2 runs (12 atoms): 11 s (500 k-points) and 19 s (1,183 k-points) on 16 vCPUs (AMD EPYC).", "r²SCAN single point (12 atoms, 500 k-points): 9 s on 16 vCPUs (AMD EPYC).", "Together these used 10 vCPU-minutes."]}}